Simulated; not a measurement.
{"material": "Pm-3m LaAlO₃(110), distorted by relaxation, on graphene", "what": "A dielectric film's permittivity, and the inverse capacitance of its ideal interface, calculated in r²SCAN+rVV10", "check_against_measurements": "The interface capacitance from this method failed its check against measurements, so it is only an ideal, abrupt interface's and shouldn't be taken for a real device's. On six measured capacitors it did worse than guessing, being about 60 m²/F too low for two of amorphous Al₂O₃, for which sapphire stood in, and from 7 too low to 9 too high for the others. The permittivities were far better than guessing, but also missed the bars that were set beforehand: the static one through a few crystals with soft modes, and the electronic one narrowly.", "cell": {"method": "Both lattices are from r²SCAN+rVV10 in VASP, and the channel is strained to fit the film. This is the pair's smallest fit, whose faces needn't be those that would grow. The learned potential PET-MAD, with D3's dispersion, relaxed 32 placings and chose the endings and how the two lie, on a thicker channel that was then cut to one layer. r²SCAN+rVV10 in our DFT code then relaxed the stack to 0.01 eV/Å, within any symmetry that it nearly had, and with the channel's furthest plane of atoms held where that potential left it. The DFT runs have no spin. It wasn't searched for unstable modes, and nothing tests whether the two would react.", "film": {"bulk_lattice_lengths_A": [3.775, 3.775, 3.775], "atoms": 160, "thickness_between_outer_atoms_A": 20.7, "plane_at_the_interface_before_relaxing": "4 O"}, "channel": {"bulk_lattice_lengths_A": [2.456, 2.456, 6.64], "atoms": 30, "thickness_between_outer_atoms_A": 0.0, "plane_at_the_interface_before_relaxing": "30 C", "strain_in_the_plane": "+2.5% and +0.4%"}, "shortest_distance_across": "2.96 Å, from the channel's C to the film's O"}, "warnings": ["The film meets the channel with a bare cut of its crystal, whose atoms lack neighbours. A real, passivated face may lie further off, and each Å of vacuum adds 11.3 m²/F.", "Some of these results are doubtful; see the notes after them."], "definitions": "The permittivity is along the film's normal. For a film of thickness t, 1/C per area is t/(ε ε₀) plus this one interface's inverse capacitance, and a capacitor's other interface adds its own. t counts from where the film would begin if all its atoms had the density of its middle, and each Å by which that plane is moved into the film adds 11.29/ε m²/F. A negative value only means that the film acts thinner than t. The added oxide thickness is the same quantity in Å of SiO₂. The channel's quantum capacitance is left out, and is a further term in series, which can be far larger. Here t counts from 2.52 Å above the channel's highest atom. Our DFT code's own output counts t from the input's dielectric_boundary, midway between the two sides, so it prints another value.", "with_relaxed_ions": {"method": "r²SCAN+rVV10, on 6×3 k-points with 0.026 eV of Fermi–Dirac smearing. A charged sheet over the film draws in 3×10¹² electrons per cm², and the values come from a straight line through the potential's change in the film. The ions relax in its field, at 0 K, with the film free along its normal and in shear but clamped in its plane. Constant forces cancel those that the first relaxation left.", "program": "Our DFT code (PAW, 500 eV)", "known_error": "The permittivity was a median of 4% from measurements at room temperature, on 39 crystals, but four of the five measured above 30 came out 18 to 110% too high. The inverse capacitance failed its check, and in trials on about 40 stacks a thicker film, a tighter relaxation or an electrode's finer k-mesh moved it by up to 0.8 m²/F, but for one that then fell into another structure.", "errors_from_the_lines_bend_and_any_leak_alone": {"permittivity": 0.3, "inverse_capacitance_m2_per_F": 0.04}, "static_permittivity": 29.8, "inverse_interface_capacitance_m2_per_F": 8.5, "added_oxide_thickness_A": 2.9}, "with_frozen_ions": {"method": "r²SCAN+rVV10, on 6×3 k-points with 0.026 eV of Fermi–Dirac smearing. A charged sheet over the film draws in 3×10¹² electrons per cm², and the values come from a straight line through the potential's change in the film. The ions are frozen.", "program": "Our DFT code (PAW, 500 eV)", "known_error": "The permittivity was 5% too high on average, against 36 measured crystals. This inverse capacitance wasn't compared with measurements. A k-mesh twice as fine moved it by up to 0.3 m²/F on ten electrodes. VASP repeated it within 0.5 on five of the six stacks that had a value in both codes.", "errors_from_the_lines_bend_and_any_leak_alone": {"permittivity": 0.002, "inverse_capacitance_m2_per_F": 0.02}, "electronic_permittivity": 4.47, "inverse_interface_capacitance_m2_per_F": 12.5, "added_oxide_thickness_A": 4.3}, "bulk_crystal": {"method": "The dielectric response of the film's bulk crystal in r²SCAN+rVV10, along the film's normal, at 0 K and in a fixed cell", "program": "our DFT code", "known_error": "Against measurements, the electronic value was 5% too high on average (41 crystals). The static one was a median of 5% off (43), but up to 60% too high where a mode is soft, and over three times too high in rutile.", "pressure_at_this_lattice_GPa": 0.5, "static_permittivity": 29.5, "electronic_permittivity": 4.48}, "structure": {"about": "As relaxed above. The first 160 atoms are the film's.", "cell_in_the_plane_A": [[3.775, 5.338], [-11.325, 5.338]], "symbols": "O La Al O O O La Al O O O La Al O O O La Al O O O La Al O O O La Al O O O La Al O O O La Al O O O La Al O O O La Al O O O La Al O O O La Al O O O La Al O O O La Al O O O La Al O O O La Al O O O La Al O O O La Al O O O La Al O O O La Al O O O La Al O O O La Al O O O La Al O O O La Al O O O La Al O O O La Al O O O La Al O O O La Al O O O La Al O O O La Al O O O La Al O O O La Al O O C C C C C C C C C C C C C C C C C C C C C C C C C C C C C C", "positions_A": "-5.65 6.93 29.59; -7.54 7.91 28.66; -5.65 5.45 28.52; -7.54 5.16 28.68; -5.65 9.22 27.42; -5.65 6.50 27.06; -7.54 10.60 25.90; -5.65 7.97 25.92; -7.54 7.98 25.92; -5.65 6.72 24.47; -5.65 9.38 24.66; -7.54 7.95 23.23; -9.43 5.30 23.23; -7.54 10.62 23.24; -5.65 9.24 21.96; -5.65 6.56 21.83; -7.54 5.29 20.56; -5.65 7.96 20.56; -7.54 7.96 20.56; -5.65 6.67 19.17; -5.65 9.34 19.28; -7.54 7.96 17.89; -5.65 5.29 17.89; -7.54 5.29 17.89; -5.65 9.23 16.62; -5.65 6.57 16.49; -7.54 5.28 15.21; -5.65 7.97 15.21; -7.54 7.95 15.21; -5.65 6.71 13.78; -5.65 9.39 13.98; -7.54 7.93 12.55; -5.65 5.30 12.53; -7.54 5.31 12.52; -5.65 9.16 11.40; -5.65 6.55 11.02; -7.54 5.25 9.78; -5.65 8.11 9.93; -7.54 7.82 9.76; -5.65 9.60 8.87; -1.88 6.93 29.59; -3.77 7.91 28.66; -1.88 5.45 28.52; -3.77 5.16 28.68; -5.65 3.88 27.42; -1.88 6.50 27.06; -7.54 5.26 25.90; -5.65 2.63 25.92; -3.77 7.98 25.92; -1.88 6.72 24.47; -5.65 4.04 24.66; -3.77 7.95 23.23; -5.65 5.30 23.23; -7.54 5.28 23.24; -5.65 3.90 21.96; -1.88 6.56 21.83; -3.77 5.29 20.56; -1.88 7.96 20.56; -3.77 7.96 20.56; -1.88 6.67 19.17; -5.65 4.00 19.28; -3.77 7.96 17.89; -1.88 5.29 17.89; -3.77 5.29 17.89; -5.65 3.89 16.62; -1.88 6.57 16.49; -3.77 5.28 15.21; -1.88 7.97 15.21; -3.77 7.95 15.21; -1.88 6.71 13.78; -5.65 4.05 13.98; -3.77 7.93 12.55; -1.88 5.30 12.53; -3.77 5.31 12.52; -5.65 3.82 11.40; -1.88 6.55 11.02; -3.76 5.25 9.78; -5.65 2.78 9.93; -3.77 7.82 9.76; -5.65 4.26 8.87; -9.43 6.93 29.59; 0.01 2.57 28.66; -9.43 5.45 28.52; -7.54 10.50 28.68; 1.90 3.88 27.42; -9.43 6.50 27.06; 0.01 5.26 25.90; 1.90 2.63 25.92; 0.01 2.64 25.92; -9.43 6.72 24.47; 1.90 4.04 24.66; 0.01 2.61 23.23; 1.90 5.30 23.23; 0.01 5.28 23.24; 1.90 3.90 21.96; -9.43 6.56 21.83; 0.01 -0.05 20.56; -9.43 7.96 20.56; 0.01 2.62 20.56; -9.43 6.67 19.17; 1.90 4.00 19.28; 0.01 2.62 17.89; -9.43 5.29 17.89; 0.01 -0.05 17.89; 1.90 3.89 16.62; -9.43 6.57 16.49; 0.01 -0.05 15.21; -9.43 7.97 15.21; 0.01 2.61 15.21; -9.43 6.71 13.78; 1.90 4.05 13.98; 0.01 2.59 12.55; -9.43 5.30 12.52; 0.01 -0.03 12.52; 1.90 3.82 11.40; -9.43 6.55 11.02; -7.54 10.59 9.77; 1.90 2.78 9.93; 0.01 2.49 9.76; 1.90 4.26 8.87; -1.88 1.59 29.59; -3.77 2.57 28.66; 1.90 5.45 28.52; 0.01 5.16 28.68; -1.88 3.88 27.42; -1.88 1.16 27.06; -3.77 5.26 25.90; -1.88 2.63 25.92; -3.77 2.64 25.92; -1.88 1.38 24.47; -1.88 4.04 24.66; -3.77 2.61 23.23; -1.88 5.30 23.23; -3.77 5.28 23.24; -1.88 3.90 21.96; -1.88 1.22 21.83; 0.01 5.29 20.56; -1.88 2.62 20.56; -3.77 2.62 20.56; -1.88 1.33 19.17; -1.88 4.00 19.28; -3.77 2.62 17.89; 1.90 5.29 17.89; 0.01 5.29 17.89; -1.88 3.89 16.62; -1.88 1.23 16.49; 0.01 5.28 15.21; -1.88 2.63 15.21; -3.77 2.61 15.21; -1.88 1.37 13.78; -1.88 4.05 13.98; -3.77 2.59 12.55; 1.90 5.30 12.52; 0.01 5.31 12.52; -1.88 3.82 11.40; -1.88 1.21 11.02; 0.01 5.25 9.77; -1.88 2.78 9.93; -3.77 2.49 9.76; -1.88 4.26 8.87; -3.37 6.80 6.03; -2.53 5.61 6.02; -1.11 5.73 6.02; -0.27 4.55 6.01; -3.12 4.31 6.01; -2.29 3.12 6.01; -5.14 2.88 6.01; -0.52 7.04 6.02; 1.16 4.66 6.00; 1.99 3.48 6.00; -0.86 3.24 6.01; -0.02 2.06 6.01; -2.87 1.82 6.03; 1.74 5.97 6.02; -7.90 8.93 6.01; -7.07 7.75 6.02; 1.40 2.18 6.01; -9.08 6.33 6.01; -0.60 0.75 6.02; -7.32 10.24 6.01; -5.64 7.87 6.02; -4.80 6.68 6.03; -7.65 6.44 6.03; -6.81 5.26 6.02; -9.67 5.02 6.00; -5.05 9.17 6.00; -5.39 5.37 6.01; -4.55 4.19 6.01; -7.40 3.95 6.01; -2.79 8.10 6.02"}, "notes_on_the_results": {"warnings": ["In the film's middle, bonds have changed by 0.04 Å rms and the spacing by +0.2%. So it is no longer quite the named crystal."]}, "run_times": ["structure search with the learned potential PET-MAD and D3 (280 atoms): 967 s on 16 vCPUs (Intel Xeon).", "r²SCAN+rVV10 relaxation of the stack in our DFT code (190 atoms): 564 s on 32 vCPUs (AMD EPYC).", "r²SCAN+rVV10 gating of the stack with frozen ions in our DFT code (190 atoms): 795 s on 32 vCPUs (AMD EPYC).", "r²SCAN+rVV10 gating of the stack with relaxed ions in our DFT code (190 atoms): 5,546 s on 60 vCPUs (AMD EPYC).", "r²SCAN+rVV10 dielectric response of the bulk crystal in our DFT code (5 atoms): 20 s on 16 vCPUs (AMD EPYC)."]}